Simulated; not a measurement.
{"formula": "BaTm2CuO5", "space_group": "Pnma", "property": "the electronic and static permittivities, Born charges and optical vibrations at Γ", "method": {"name": "the dielectric response, starting from the crystal as relaxed in B3LYP", "program": "Our DFT code and perhaps", "run_in": "B3LYP", "as_run": ["Our DFT code calculated the response to a field by perturbation theory in B3LYP, for the relaxed crystal, in its magnetic order and averaged over that order's domains."], "by_quantity": ["birefringence: B3LYP, of the electrons alone, at long wavelengths; in size", "refractive index: B3LYP, of the electrons alone, at long wavelengths"], "in_general": "Perturbation theory gives the electronic permittivity and, except in most magnets, the Born charges. Where it can't take the ground state's functional, another stands in. Harmonic vibrations give the ions' part. Against measurements, r²SCAN's electronic permittivity was typically 5% off (HSE06's 2%), at worst 31% high or 66% low, and the top frequency 3%. Across 120 crystals, r²SCAN's static permittivity was typically 4% off below 20, and 21% above. Our DFT code gives the electrons' response and force constants. A repeat uses VASP. Our own scripts take slopes where runs give only forces or Berry phases, impose symmetry and sum rules, find the modes, and apply Gonze and Lee's formulas.", "caveats": ["Our PAW files hold the 4f electrons of Tm in the core, as those of a trivalent ion, so its 4f moments and levels are left out unless a method treats that shell by name."]}, "values": {"electronic_permittivity": 4.19, "static_permittivity": null, "refractive_index": 2.046, "birefringence": 0.073, "lowest_optical_vibration_at_Γ_in_cm⁻¹": null, "highest_vibration_at_Γ_without_the_longitudinal_shift_in_cm⁻¹": null, "highest_vibration_at_Γ_with_the_longitudinal_shift_in_cm⁻¹": null}, "structure": {"cell": {"a": 12.12, "b": 5.646, "c": 7.17}, "sites": [["Ba", "4c", 0.0959, 0.25, 0.0695], ["Tm", "4c", 0.2132, 0.25, 0.6144], ["Tm", "4c", 0.4269, 0.25, 0.8962], ["Cu", "4c", 0.3394, 0.25, 0.2823], ["O", "4c", 0.4, 0.25, 0.5871], ["O", "8d", 0.0694, 0.5045, 0.6581], ["O", "8d", 0.2286, 0.0031, 0.3571]], "relaxed_in": "B3LYP", "starting_structure": "a calculated one from the Materials Project"}, "notes_on_the_results": {"notes": ["Our DFT code calculated the response to a field by perturbation theory in B3LYP, for the relaxed crystal, in its magnetic order and averaged over that order's domains.", "Electronic permittivity ε∞, with the ions held: 4.27 along a, 4.30 along b and 4.00 along c, with a mean of 4.19. Well below the gap and above the vibrations, the mean gives a refractive index of 2.046, and the birefringence is 0.073.", "Born charges in e, as means over directions, with their range over an element's sites: Ba +2.76, Tm +3.61 to +3.97, Cu +1.74, O −2.58 to −2.36.", "The run for the vibrations at Γ was stopped at our time limit, so neither they nor the static permittivity are given."]}, "run_times": {"this_calculation": ["Our DFT code, B3LYP DFPT Γ-point phonons with their ground state, unfinished (72 atoms, 4 k-points, spin-polarised): 15 h on 32 vCPUs (Intel Xeon).", "Our DFT code, B3LYP single point (72 atoms, 6 k-points, spin-polarised): 3.9 h on 16 vCPUs (AMD EPYC).", "Our DFT code, B3LYP DFPT permittivity and Born charges with their ground state (72 atoms, 6 k-points, spin-polarised): 7.8 h on 32 vCPUs (AMD EPYC).", "Together these used 793 vCPU-hours."]}}